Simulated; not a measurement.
{"formula": "KCdNpBr6", "space_group": "P-31c", "property": "electric field gradients and quadrupole couplings", "method": {"name": "r²SCAN+U (U = 1 eV on Np)", "program": "dft", "known_error": "In our tests on 74 crystals, none a known magnet or with a U, 83 quadrupole couplings lay typically 10% from the measured ones, but small ones can be far off, and in four salts with nearly degenerate d orbitals Fe's Mössbauer splittings were mostly 1.6 to 3 times too large."}, "notes": ["The gradients are for atoms at rest. Vzz is the tensor's principal value of largest size. A coupling is the size of eQVzz/h, for the isotope's tabulated quadrupole moment Q (Stone, IAEA, INDC(NDS)-0833, 2021).", "Spin–orbit coupling is left out, which can move the gradients at and beside Np. In our tests it moved some heavy elements' by next to nothing, and Bi's in Bi₂Se₃ by over half.", "The gradients are those of the magnetic state, whose order, uneven filling of the orbitals or slight distortion can give a site a gradient or an asymmetry that the structure's symmetry forbids. Where it makes a site's atoms differ, the largest is given. An NQR line leaves out the hyperfine field of that order, which would split it.", "The remaining notes are on the crystal's structure and ground state.", "The ground state's moments on neptunium are the spins alone, without the orbital moments that spin–orbit coupling brings. The real moments on neptunium, and their order, may be quite different, or they may vanish.", "With spin–orbit coupling a gap in r²SCAN+U is usually too narrow, so it needn't be nearer the real one than the gap without.", "r²SCAN+U can choose the wrong magnetic order, or give one to a crystal that really has none."], "caution": "Some of these results are doubtful; see the notes after them.", "structure": {"cell": {"a": 7.365, "c": 14.178}, "sites": [["K", "2b", 0, 0, 0], ["Cd", "2c", "1/3", "2/3", 0.25], ["Np", "2d", "2/3", "1/3", 0.25], ["Br", "12i", 0.0126, 0.3721, 0.1351]], "relaxed_in": "r²SCAN+U (U = 1 eV on Np)", "starting_structure": "a calculated one from the Alexandria database"}, "values": {"sites": {"K": {"Vzz_1e21_V_per_m2": -0.22, "asymmetry": 0.41, "isotope": "39K", "quadrupole_coupling_size_MHz": 0.319, "highest_NQR_line_MHz": 0.164}, "Cd": {"Vzz_1e21_V_per_m2": -0.45, "asymmetry": 0.83}, "Np": {"Vzz_1e21_V_per_m2": null}, "Br": {"Vzz_1e21_V_per_m2": -12.5, "asymmetry": 0.74, "isotope": "79Br", "quadrupole_coupling_size_MHz": 93.6, "highest_NQR_line_MHz": 50.9}}}, "ground_state": {"method": "r²SCAN+U", "program": "dft", "energy_above_hull_meV_per_atom": 34, "magnetic_order": "ferromagnetic", "kind_of_order_is_decided_in_this_method": false}, "notes_on_the_results": {"notes": ["In 10²¹ V/m², Vzz comes out as −8.56 (asymmetry 0.56) at Np. That isn't given as a value, since the f shell may be partly filled, and this calculation can't be relied on for which of its orbitals are filled.", "By Löwdin's projections, Br's p orbital along the axis of Vzz holds 1.91 electrons, and the two across it 1.81 each on average. These counts move charge from anions to cations, so they compare only between sites with like neighbours, and to about 0.03 electron. In our tests an imbalance of under 0.2 electron followed the gradient poorly.", "Where the asymmetry is near 1, Vzz's sign and axis say little.", "The remaining notes are on the crystal's structure and ground state.", "The magnetic order is undecided, since the lowest states are too close to rank with confidence. The spins lie 7.3 Å or more apart and hardly couple, so they would be paramagnetic at all but the lowest temperatures.", "An order of the f orbitals strains the crystal by up to 0.8% and shifts atoms by up to 0.04 Å, which is averaged out in the structure that is given.", "The electrons with a U may settle in several states, and this is the lowest that a search found in this cell."]}, "run_times": {"this_property": ["r²SCAN+U single point with electric field gradients (18 atoms, 60 k-points, spin-polarised): 71 s on 16 vCPUs (Intel Xeon).", "r²SCAN+U single point (18 atoms, 60 k-points, spin-polarised): 79 s on 16 vCPUs (Intel Xeon).", "Together these used 40 vCPU-minutes."]}}